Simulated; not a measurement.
{"step": "NiCl2* + Al* → AlCl* + NiCl*", "face": "NiAl(100)", "about": "Part of a network of reactions for the thermal atomic layer deposition of NiAl on itself. The slab was cut from the crystal at rev-vdW-DF2's lattice (a = 2.881 Å), and is 8.6 Å thick, with its lowest 57% of atoms held and Al outermost. In rev-vdW-DF2 its surface energy is 26% above that of the lowest face that was tried, (110), at chemical potentials midway between those of the film's equilibria with its two neighbouring solids. In rev-vdW-DF2's tests of this slab with Cl, CO and an adatom, a finer k-mesh than the energies' moved an energy of adsorption by up to 0.02 eV (1.4%), a wider cell (where the site was the same) by 0.007 eV (0.4%), and more held layers by 0.03 eV (1.9%), where the percentages are of those energies' mean size.", "method": "Plane-wave PAW DFT in our DFT code. rev-vdW-DF2 made the structures and vibrations, from starts that learned potentials proposed, and r²SCAN+rVV10, optB88-vdW and RPBE are single points on those structures. optB88-vdW is close kin to rev-vdW-DF2, so their agreement shows little, and RPBE has no dispersion, so it binds large fragments too weakly. A star marks what is adsorbed. Each fragment is alone in its cell on a clean face, where a film that grows is crowded and rough. Energies are electronic, with no zero-point energy unless they say so. The slab is Al48Ni36, with its lowest 48 atoms held, in a cell of 1.00 nm² by 25 Å, with a dipole correction. Its k-mesh is 2×2 shifted for structures and 3×3 shifted for energies, which are extrapolated from a Gaussian smearing of 0.2 eV. Each energy had a search for lower electronic states. rev-vdW-DF2's also tested for a magnet, and the other methods have spin only where it found one. Wavenumbers are with the slab held still, so by the reduced mass the stretch of a bond to one of its atoms is too low, by up to about half where that atom is much the lighter. Reactants and products are each at their lowest found, and apart, from runs that aren't among those timed here. For a metal complex that any cycle doses, a whole silane, H2, O2, O3 and N2O, that is only among the forms in which it lands from the gas. Atoms count as bonded within 1.22 times the sum of their covalent radii plus 0.1 Å, and hollows of different stacking aren't told apart.", "search": "The learned potential PET-MAD began 18 scans and 40 guesses with the bonds half made, and refined the lowest, which it also tried at 24 other places. Another learned potential climbed from 32 copies of the lowest tops. DFT tried 2 of the lowest paths, and a lower one may exist. Moves between sites and conformers are taken to be faster than the step. One calculator jumped between all these structures, which is the likely cause of any warning on its trajectory's energy.", "known_errors": ["Against 15 barriers of small molecules on Ru, Rh, Ir and NiAl, derived from measurements (three are those of functionals that match molecular beams, one of them RPBE), the mean absolute error was 0.41 eV (46% of the mean size) in rev-vdW-DF2, 0.50 (55%) in r²SCAN+rVV10, 0.35 (39%) in optB88-vdW and 0.16 (18%) in RPBE. On average rev-vdW-DF2 put the 7 from the gas 0.56 eV (77%) too low, the 5 splittings on the surface 0.29 eV (31%) too low and the 3 recombinations 0.28 eV (22%) too high. In rev-vdW-DF2, 29 differences between them of over 0.2 eV (0.87 on average) were 58% off, and 86% had the right sign. So rev-vdW-DF2 missed our pass mark (0.2 eV and 25%, with differences under 50% off and 85% right in sign). RPBE met it. Trends between faces are barely tested. No measured case had a halogen, a precursor or a large ligand, or was on Mo or a silicide.", "In all 26 whole reactions that were checked against tabulated enthalpies (of metal halides, carbonyls and RuO₄), all four methods put the way from the gaseous precursor to the film too far uphill, by a mean 1.6 to 1.9 eV a molecule (47% to 57% of the mean size). Their spread doesn't show this error, and how it's shared among the steps is unknown.", "A random 162 steps were searched again on PET-MAD alone, about three times as hard and from another seed. In rev-vdW-DF2 its top was over 0.1 eV lower (about 14% of a typical barrier) in 24, and that much higher in 11. Only 10 of the lower ones were converged saddles that lead to the products, and those were at most 0.5 eV lower.", "As a test of the program alone, VASP made r²SCAN+rVV10 single points on the same structures for 1099 steps of smaller fragments without spin. Its barriers differed from our DFT code's by a mean 0.004 eV (0.6% of their mean size), and by at most 0.03."], "outcome": "The top is a saddle that was converged on DFT's forces, with a negative curvature along its mode. DFT relaxations from its two sides gave the structures before and after it. Those could stop at 0.05 eV/Å, so either may be a shelf and no true minimum. It's the highest point of a path of several stages, not all of which DFT followed.", "top_above_the_reactants_eV": {"rev-vdW-DF2": 0.68, "r²SCAN+rVV10": 0.76, "optB88-vdW": 0.73, "RPBE": 0.73, "range": "0.08 eV, 11% of their mean size (0.08 eV without RPBE)"}, "reaction_energy_eV": {"rev-vdW-DF2": 0.16, "r²SCAN+rVV10": 0.3, "optB88-vdW": 0.12, "RPBE": -0.17, "range": "0.47 eV, 251% of their mean size (0.18 eV without RPBE)", "signs": "differ, but only by RPBE's"}, "rates": {"about": "By transition-state theory, at kT/h over the highest in free energy of the top and the two sides, with no tunnelling, diffusion or count of equivalent paths. Where two fragments meet, a constant is per site, and is to be multiplied by both coverages. The adsorbate's atoms vibrate harmonically on a rigid slab, with imaginary modes and those under 50 cm⁻¹ raised to that, which understates the entropy of what is loosely bound.", "°C": [200, 300, 400], "forward": {"rev-vdW-DF2_zero_point_change_to_the_top_eV": -0.02, "rev-vdW-DF2_prefactor_over_the_top_at_300_°C_per_s": "8.5e+12", "log10_rate_constant_per_s": {"rev-vdW-DF2": [5.8, 7.1, 8.0], "r²SCAN+rVV10": [5.0, 6.4, 7.4], "optB88-vdW": [5.3, 6.7, 7.6], "RPBE": [5.3, 6.7, 7.6], "range": [0.8, 0.7, 0.6], "range_without_RPBE": [0.8, 0.7, 0.6]}}, "backward": {"rev-vdW-DF2_zero_point_change_to_the_top_eV": -0.02, "rev-vdW-DF2_prefactor_over_the_top_at_300_°C_per_s": "1.8e+12", "log10_rate_constant_per_s": {"rev-vdW-DF2": [6.8, 7.8, 8.5], "r²SCAN+rVV10": [7.5, 8.3, 8.9], "optB88-vdW": [5.9, 7.1, 7.9], "RPBE": [2.8, 4.5, 5.7], "range": [4.7, 3.8, 3.2], "range_without_RPBE": [1.6, 1.2, 1.0]}}}, "in_rev-vdW-DF2": {"apart": {"NiCl2*": "Ni to 4 Al and 1 Ni; Cl to 1 Al (×2)", "Al*": "Al to 4 Al", "AlCl*": "Al to 4 Al", "NiCl*": "Ni to 4 Al and 1 Ni; Cl to 1 Al"}, "along_the_path": {"before": {"eV_against_the_top_on_the_structures_mesh": -0.7, "parting_Ni1–Cl2_Å": 2.43, "forming_Cl2–Al4_Å": 4.32, "bonded": "Ni to 4 Al; Cl to 1 Al (×2); Al to 4 Al"}, "top": {"eV_against_the_top_on_the_structures_mesh": 0.0, "parting_Ni1–Cl2_Å": 2.32, "forming_Cl2–Al4_Å": 3.01, "bonded": "Ni to 4 Al and 1 Ni; Cl to 1 Al (×2); Al to 4 Al"}, "after": {"eV_against_the_top_on_the_structures_mesh": -0.39, "parting_Ni1–Cl2_Å": 2.48, "forming_Cl2–Al4_Å": 2.22, "bonded": "Ni to 4 Al and 1 Ni; Cl to 1 Al; Al to 4 Al"}}, "at_the_top": {"bonds_to_the_slab_Å": {"Ni1–Al(s)": [2.31, 2.37, 2.5, 2.55], "Ni1–Ni(s)": [2.7], "Cl2–Al(s)": [2.65], "Cl3–Al(s)": [2.25], "Al4–Al(s)": [2.63, 2.66, 2.68, 2.73]}, "own_bonds_Å": {"Ni1–Cl2": 2.32, "Ni1–Cl3": 2.41, "Ni1–Al4": 2.59}, "bader_charge_e": -2.3, "bader_charges_e": {"Ni1": -1.17, "Cl2": -0.66, "Cl3": -0.76, "Al4": 0.29}, "work_function_eV": {"clean": 4.22, "with_it": 4.76}, "d_band_centre_of_the_bonded_atoms_when_clean_eV": -1.98, "largest_move_of_a_slab_atom_Å": 0.15, "wavenumbers_cm-1": "46i 54 74 110 133 141 181 196 206 227 250 268", "structure_Å": "Ni1 0.00 0.00 1.27; Cl2 -0.66 -1.89 2.46; Cl3 -0.62 2.05 2.37; Al4 2.20 -1.29 1.73; Ni(s) -0.16 0.24 -1.41; Al(s) -0.55 2.20 0.12; Al(s) 1.88 0.65 -0.01; Al(s) -2.13 -0.22 -0.02; Al(s) 0.21 -1.88 -0.05; Al(s) 2.58 -3.36 0.09; Al(s) 4.25 -0.95 0.04"}}, "run_times": ["a search for a fragment's poses with the learned potential PET-MAD (87 atoms): 1,008 s on 16 vCPUs (Intel Xeon).", "a search for a step's saddles with the learned potential PET-MAD (88 atoms): 923 s on 16 vCPUs (AMD EPYC).", "rev-vdW-DF2 search for a saddle and its ends in our DFT code, with the learned potential PET-MAD choosing the steps (88 atoms): 1,322 s on 16 vCPUs (AMD EPYC).", "rev-vdW-DF2 relaxation of a slab in our DFT code (84 atoms): 53 s on 16 vCPUs (Intel Xeon).", "rev-vdW-DF2 single point on a slab in our DFT code, with a search for lower electronic states, 3 runs (84 to 88 atoms): 25 to 516 s each on 16 vCPUs (AMD EPYC, Intel Xeon).", "r²SCAN+rVV10 single point on a slab in our DFT code, with a search for lower electronic states, 2 runs (84 to 88 atoms): 169 to 214 s each on 16 vCPUs (Intel Xeon).", "optB88-vdW single point on a slab in our DFT code, with a search for lower electronic states, 2 runs (84 to 88 atoms): 37 to 45 s each on 16 vCPUs (AMD EPYC).", "RPBE single point on a slab in our DFT code, with a search for lower electronic states, 2 runs (84 to 88 atoms): 30 to 58 s each on 16 vCPUs (AMD EPYC, Intel Xeon).", "searches for saddles and their ends with a learned potential, and not DFT (88 atoms): 24 s on one shared H100.", "rev-vdW-DF2 force constants of an adsorbate by finite differences in our DFT code (88 atoms): 359 s on 16 vCPUs (Intel Xeon)."]}